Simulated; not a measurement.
{"formula": "Lu5In3", "space_group": "P6_3/mcm", "property": "relaxed structure and ground state", "method": {"name": "HSEsol", "program": "dft", "in_general": "The crystal is relaxed with density functional theory in a plane-wave PAW code, using HSEsol, a hybrid of PBEsol with a quarter of exact exchange at short range, with spin. DFT starts from a learned potential's guess (PET-MAD or PET-OMat) where that lies near the starting structure, and from the starting structure too where the guess goes far. A few collinear magnetic orders are tried wherever a moment survives, and the relaxation keeps the starting symmetry unless such an order lowers it. All this is at 0 K, for perfectly ordered crystals, without zero-point energy, spin–orbit coupling, a Hubbard U or long-range dispersion forces. Here r²SCAN relaxes each crystal first and searches its magnetic orders. HSEsol then relaxes it again on a coarser k-mesh, and its energy is corrected to the usual mesh by the change that r²SCAN shows between the two. In HSE06, where we tested it, that leaves an error of about 2 meV per atom in an insulator, and up to 20 in a metal. Where both functionals give a crystal no moments and a gap of over 0.15 eV, and r²SCAN shows that the coarser mesh displaces its structure, that is corrected in the same way.", "caveats": ["HSEsol keeps HSE06's screening length, which HSE06's authors chose partly by its agreement with 13 solids' measured band gaps."]}, "notes": ["HSEsol began from r²SCAN's result, and ran on a coarser k-mesh. Its energy is corrected to the usual mesh by the change that r²SCAN shows between the two, which in a metal leaves it uncertain by 5 to 20 meV per atom."], "values": {"volume_Å3_per_atom": 26.55, "density_g_per_cm3": 9.53, "formation_energy_eV_per_atom": -0.464, "band_gap_eV": 0.0, "magnetic_order": "none"}, "structure": {"cell": {"a": 8.784, "c": 6.357}, "sites": [["Lu", "4d", "1/3", "2/3", 0], ["Lu", "6g", 0.2357, 0, 0.25], ["In", "6g", 0.5978, 0, 0.25]], "relaxed_in": "HSEsol", "starting_structure": "a calculated one from the Materials Project", "before_relaxation": {"space_group": "P6_3/mcm", "cell": {"a": 8.863, "c": 6.501}, "sites": [["Lu", "4d", "1/3", "2/3", 0], ["Lu", "6g", 0.2491, 0, 0.25], ["In", "6g", 0.6073, 0, 0.25]]}}, "notes_on_the_results": {"notes": ["Relaxed Lu₅In₃: space group P6_3/mcm, 16 atoms in the primitive cell, 26.55 Å³ per atom, 9.53 g/cm³", "Neighbours: Lu1 has 6 In at 3.11 Å and 8 Lu (2 at 3.18 and 6 at 3.79 Å). Lu2 has 5 In (2 at 3.08, 1 at 3.18 and 2 at 3.50 Å) and 10 Lu (2 at 3.59 and 8 at 3.79 Å). In has 9 Lu at 3.08 to 3.50 Å and 2 In at 3.61 Å.", "Formation energy: −0.464 eV per atom, from hcp Lu (space group P6_3/mmc, ferromagnetic in the lowest state that our search found in HSEsol, unlike the real metal) and tetragonal In (space group I4/mmm).", "Magnetism: no moments. No lower state with moments came from a search in r²SCAN.", "r²SCAN had relaxed the crystal to 26.83 Å³ per atom.", "Band gap (HSEsol): none, so it is a metal."]}, "run_times": {"this_calculation": ["r²SCAN single point, 10 runs (16 atoms): from 10 s (36 k-points) to 63 s (288 k-points) on 4 vCPUs, summing to 6.8 min.", "r²SCAN single point, 9 runs (spin-polarised, light settings): from 25 s to 2.0 min (both of those: 16 atoms, 96 k-points) on 16 vCPUs, summing to 11 min.", "r²SCAN relaxation (16 atoms, 150 k-points, 5 steps): 23 s on 16 vCPUs (Intel Xeon).", "HSEsol relaxation (16 atoms, 36 k-points, 4 steps): 11 min on 32 vCPUs (Intel Xeon).", "Together these used 9.0 vCPU-hours."]}}